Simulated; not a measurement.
{"formula": "MgTi2O5", "space_group": "Cmcm", "property": "core-level binding energy in X-ray photoemission", "of": {"line": "O 1s"}, "method": {"name": "HSE06 without the valence electrons' spin–orbit coupling, with a core electron taken out of one atom in a supercell of 80 atoms, and the valence electrons relaxed (ΔSCF)", "program": "dft", "known_error": "In our tests without moments, this calculation in HSE06 missed 25 measured lines of B to Ti by 0.45 eV on average, mostly on the low side."}, "notes": ["The hole leaves the supercell charged. The DFT code adds 0.45 eV for its periodic images, with the electrons' permittivity of 4.4 to 5.0 that it gives in r²SCAN.", "Counted from the valence band's top, an energy tells as much of that top as of the atom's charge, and a spectrum that is counted from the Fermi level would lie higher.", "The sites of O are numbered as the structure lists them, and a value without a site is the mean over its atoms.", "The energies are the calculation's own, with no measured line to set their scale. In the supercell, the DFT code's search for a lower state of the electrons was off. Satellites, vibrations and surfaces are left out.", "The remaining notes are on the crystal's structure and ground state.", "In a wide-gap oxide of Ti, V, Nb, Ta, Mo or W, the gap in r²SCAN is typically 0 to 15% below the measured edge of absorption, by our tests."], "values": {"binding_energy_from_the_valence_band_top_eV": 526.29, "binding_energy_from_the_valence_band_top_by_site_eV": {"O1": 526.22, "O2": 526.26, "O3": 526.36}, "counted_from": "the valence band's top"}, "structure": {"cell": {"a": 3.728, "b": 9.724, "c": 10.015}, "sites": [["Mg", "4c", 0, 0.196, 0.25], ["Ti", "8f", 0, 0.1328, 0.5672], ["O", "4c", 0, 0.7833, 0.25], ["O", "8f", 0, 0.0465, 0.113], ["O", "8f", 0, 0.3137, 0.0623]], "relaxed_in": "r²SCAN", "starting_structure": "a calculated one from the Materials Project"}, "ground_state": {"method": "r²SCAN", "program": "dft", "energy_above_hull_meV_per_atom": 0, "magnetic_order": "none"}, "notes_on_the_results": {"notes": ["The same calculation in plain r²SCAN gives a mean of 527.63 eV. Part of that difference is the core's own, and alike in all of the element's crystals."]}, "run_times": {"this_property": ["HSE06 single point (16 atoms, 30 k-points): 35 s on 16 vCPUs (Intel Xeon).", "r²SCAN DFPT permittivity and Born charges with their ground state (16 atoms, 48 k-points, 256-point k-mesh for the field's response in a reduced basis): 2.3 min on 16 vCPUs (AMD EPYC).", "pydefect, image-charge correction: 2 s on 4 vCPUs (AMD EPYC).", "HSE06 ΔSCF core-level binding energy from a ground state and a spin-polarised core-hole run, 3 runs (80 atoms, 6 k-points): 8.7 to 11 min each on 32 vCPUs (AMD EPYC), summing to 30 min.", "r²SCAN single point (16 atoms, 30 k-points): 3 s on 4 vCPUs (AMD EPYC).", "r²SCAN ΔSCF core-level binding energy from a ground state and a spin-polarised core-hole run, 3 runs (80 atoms, 6 k-points): 1.7 to 2.0 min each on 16 vCPUs (Intel Xeon), summing to 5.5 min.", "Together these used 18 vCPU-hours."]}}